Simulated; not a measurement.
{"formula": "RuIrF6", "space_group": "R-3", "property": "magnetic ordering temperature, exchange couplings and magnons", "method": {"name": "r²SCAN fit to collinear orders' energies, with a classical Monte Carlo", "program": "The DFT code and UppASD 6.0.2", "known_error": "On insulators in our tests, it came within a quarter of the measured ordering temperature for 8 of 17, and was mostly too high."}, "notes": ["These values belong to the calculated collinear order, which may well not be the real one, and another order would have others.", "The couplings are from the energies of collinear orders, with the relaxed crystal held. 18 runs were made, in cells of up to 32 atoms. The k-meshes have 48 to 108 points.", "The Curie–Weiss temperature is much rougher than an ordering temperature, and can have the wrong sign where couplings compete.", "A coupling's neighbours are the number of such pairs that an atom of its first site has, on average.", "With the same couplings, quantum spins S would have mean-field and Curie–Weiss temperatures (S + 1)/S times as large as these classical ones.", "The values leave out spin–orbit coupling.", "The remaining notes are on the crystal's structure and ground state.", "The magnetic orders were compared without spin–orbit coupling, which is strong on Ru, and can change which is lowest.", "r²SCAN can choose the wrong magnetic order, or give one to a crystal that really has none."], "caution": "The crystal's structure or ground state is in some doubt; see the notes after the results.", "values": {"curie_temperature_K": 3.0, "mean_field_temperature_K": 3.6, "curie_weiss_temperature_K": 3.6, "model_keeps_the_order": true, "magnon_bandwidth_meV": 3.8, "spin_wave_stiffness_meV_Å2": 15, "exchange_stiffness_pJ_per_m": 0.06, "mean_spins_with_what_they_induce_μB": {"Ru": 1.0}, "chief_couplings": [{"pair": "Ru–Ru", "distance_Å": 4.97, "neighbours": 6, "J_meV": 0.06}, {"pair": "Ru–Ru", "distance_Å": 5.39, "neighbours": 6, "J_meV": -0.03}, {"pair": "Ru–Ru", "distance_Å": 7.33, "neighbours": 6, "J_meV": 0.13}]}, "structure": {"cell": {"a": 4.968, "c": 13.674}, "sites": [["Ru", "3a", 0, 0, 0], ["Ir", "3b", 0, 0, 0.5], ["F", "18f", 0.0036, 0.3388, 0.7511]], "relaxed_in": "r²SCAN", "starting_structure": "a calculated one from the Alexandria database"}, "ground_state": {"method": "r²SCAN", "program": "dft", "energy_above_hull_meV_per_atom": 20, "magnetic_order": "ferromagnetic", "kind_of_order_is_decided_in_this_method": false}, "notes_on_the_results": {"notes": ["They are fitted to E = −Σ J e·e over pairs of unit vectors, so a positive J favours parallel spins. There are 6 couplings, out to 8.9 Å, which take in those of longer bonds. Of the couplings, 3 are too small to tell from none, and taken as none. The fit misses the energies by 0.01 meV per spin, where those energies span 0.97 meV per spin.", "All of one atom's couplings add up to: Ru +0.94 meV.", "In the model this order is stable against every small turn, so no spiral, canting or other order lies lower.", "The magnons are from linear spin-wave theory without anisotropy. Their stiffness is the geometric mean of three principal values that run from 13 to 16 meV Å².", "The remaining notes are on the crystal's structure and ground state.", "The magnetic order is undecided, since the lowest states are too close to rank with confidence.", "Without a U, the gap in r²SCAN of a compound with moments on an open d shell can be several times too narrow."]}, "run_times": {"this_property": ["r²SCAN single point, 2 runs (16 atoms, 108 k-points, spin-polarised): 21 s each on 4 vCPUs (AMD EPYC).", "r²SCAN single point, 16 runs (spin-polarised): from 8 s (16 atoms, 108 k-points) to 30 s (32 atoms, 60 k-points) on 16 vCPUs (AMD EPYC), summing to 5.5 min.", "UppASD, classical Heisenberg Monte Carlo temperature scan with the model's ground state and spin waves (1 spin and 9 couplings per cell, supercells of some thousands of spins): 23 s on 16 vCPUs (AMD EPYC).", "Together these used 97 vCPU-minutes."]}}